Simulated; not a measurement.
{"formula": "Li2Pt3B", "space_group": "P4_332", "property": "the elastic constants, and the bulk, shear and Young's moduli, in a hybrid", "method": {"name": "small strains in a hybrid, starting from the crystal as relaxed in HSEsol", "program": "dft", "run_in": "HSEsol", "as_run": ["There are no elastic constants in HSEsol. A strained cell's energy doesn't fit a stress that is linear in the strain, as happens near an instability. That was in r²SCAN at HSEsol's lattice, where the cells are first relaxed, so none was run in HSEsol."], "in_general": "The crystal is strained slightly along each independent direction, in the hybrid that relaxed it and its own magnetic order. Each cell's atoms are relaxed on a coarse k-mesh, and r²SCAN's change of stress on a fine one corrects for that, except in a magnetic or correlated insulator, or where a strain nearly closes r²SCAN's gap. The moduli are Hill's means at 0 K. The DFT code relaxes the crystal and each strained cell's atoms, and gives the stresses. Our own scripts combine them and fit the constants."}, "values": {"bulk_modulus_in_GPa": null, "shear_modulus_in_GPa": null, "Young's_modulus_in_GPa": null}, "structure": {"cell": {"a": 6.732}, "sites": [["Li", "8c", 0.4452, 0.4452, 0.4452], ["Pt", "12d", 0.125, 0.6907, 0.5593], ["B", "4a", 0.125, 0.125, 0.125]], "relaxed_in": "HSEsol", "starting_structure": "a measured one from the Crystallography Open Database"}, "notes_on_the_results": {"notes": ["There are no elastic constants in HSEsol. A strained cell's energy doesn't fit a stress that is linear in the strain, as happens near an instability. That was in r²SCAN at HSEsol's lattice, where the cells are first relaxed, so none was run in HSEsol."]}, "run_times": {"this_calculation": ["r²SCAN relaxation in a fixed cell for the elastic constants, 3 runs (24 atoms, 9×9×9 k-mesh): from 49 s (5 steps) to 8.4 min (13 steps) on 16 vCPUs (AMD EPYC), summing to 17 min."]}}